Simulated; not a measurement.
{"formula": "YTiPd6", "space_group": "P4/mmm", "property": "relaxed structure and formation energy", "method": {"name": "r²SCAN", "program": "dft", "known_error": "On alloys and other crystals with few anions or none in our tests, it missed measured formation enthalpies by 0.05 eV per atom and volumes by 1.5% on average. Its competing phases and elements may have used one too. Put on one zero, their energies agreed within 0.13 meV per atom in nine of ten, but about one magnetic run in fifty ended in another state."}, "notes": ["A learned potential took the relaxation's first steps, and DFT finished it. No distortion of lower symmetry was looked for, except any that an order of spins or orbitals brings, so the crystal may be unstable against one.", "The hull is built from a list of measured and predicted phases of these elements, in the same method. Most of those were relaxed by a learned potential and then loosely by DFT, which in a few left the potential's cell as it was.", "In our tests the cohesive energies of 22 transition metals missed by 0.4 eV per atom on average, and a compound carries its elements' errors in proportion.", "The states at the Fermi level are averaged over about 0.1 eV.", "A label such as Pd1 counts that element's sites, in the structure's order.", "The formation energy is relative to hcp Y (ferromagnetic in r²SCAN, unlike the real metal; the moments lower that metal by about 40 meV per Y atom), ω-Ti (lower in r²SCAN than its usual form) and fcc Pd (ferromagnetic in r²SCAN, unlike the real metal; the moments lower that metal by about 10 meV per Pd atom).", "Our list of phases has no other structure of this formula, so none was compared."], "values": {"formation_energy_eV_per_atom": -0.772, "energy_above_hull_meV_per_atom": 0, "cohesive_energy_eV_per_atom": 4.95, "band_gap_eV": 0.0, "states_at_fermi_level_per_eV_per_atom": 0.25, "unenhanced_sommerfeld_coefficient_mJ_per_K2_per_mol_of_atoms": 0.58, "density_g_per_cm3": 10.1, "volume_Å3_per_atom": 15.94, "magnetic_order": "none", "dimensions_of_bonding": 3, "is_polar": false, "nearest_neighbours_Å": {"Pd–Pd": 2.73, "Ti–Pd": 2.73, "Y–Pd": 2.83}, "neighbours": {"Y": "12 Pd (4 at 2.83 and 8 at 2.92 Å) [cuboctahedron]", "Ti": "12 Pd (8 at 2.73 and 4 at 2.83 Å) [cuboctahedron]", "Pd1": "4 Y at 2.83 Å and 8 Pd at 2.92 Å [cuboctahedron]", "Pd2": "8 Pd at 2.73 Å and 4 Ti at 2.83 Å [cuboctahedron]", "Pd3": "2 Ti at 2.73 Å, 8 Pd (2 at 2.73, 4 at 2.83 and 2 at 2.92 Å) and 2 Y at 2.92 Å [cuboctahedron]"}, "shortest_distances_of_other_pairs_Å": {"Y–Ti": 3.99, "Y–Y": 4.0, "Ti–Ti": 4.0}, "lowest_mixture_of_other_formulas": [{"formula": "TiPd3", "space_group": "P6_3/mmc", "share_of_atoms": 0.5, "formation_energy_eV_per_atom": -0.658, "structure_is_from": "the Materials Project"}, {"formula": "YPd3", "space_group": "Pm-3m", "share_of_atoms": 0.5, "formation_energy_eV_per_atom": -0.883, "structure_is_from": "the Materials Project"}], "energy_above_that_mixture_meV_per_atom": -2}, "structure": {"cell": {"a": 3.999, "c": 7.973}, "sites": [["Y", "1a", 0, 0, 0], ["Ti", "1b", 0, 0, 0.5], ["Pd", "1c", 0.5, 0.5, 0], ["Pd", "1d", 0.5, 0.5, 0.5], ["Pd", "4i", 0, 0.5, 0.2673]], "relaxed_in": "r²SCAN", "before_relaxation": {"source": "a calculated one from the Alexandria database", "space_group": "P4/mmm", "cell": {"a": 4.034, "c": 8.04}, "sites": [["Y", "1a", 0, 0, 0], ["Ti", "1b", 0, 0, 0.5], ["Pd", "1c", 0.5, 0.5, 0], ["Pd", "1d", 0.5, 0.5, 0.5], ["Pd", "4i", 0, 0.5, 0.2671]]}}, "notes_on_the_results": {"notes": ["The relaxed crystal is itself among the listed phases, one from Alexandria.", "No lower state came from starting with parallel or opposed spins."]}, "run_times": {"relaxation_and_ground_state": ["The learned potential PET-MAD, first guess at the structure, which DFT may not use (8 atoms): 11 s on 4 vCPUs (AMD EPYC).", "r²SCAN single point, 10 runs: from 8 s (8 atoms, 300 k-points, light settings) to 25 s (16 atoms, 150 k-points, spin-polarised, light settings) on 4 vCPUs (AMD EPYC), summing to 2.2 min.", "r²SCAN single point, 2 runs (16 atoms, spin-polarised, light settings): 12 s (196 k-points) and 13 s (150 k-points) on 16 vCPUs (AMD EPYC).", "r²SCAN relaxation (8 atoms, 294 k-points, 4 steps): 17 s on 4 vCPUs (AMD EPYC).", "r²SCAN single point with band energies (8 atoms, 384 k-points, bands at 178 k-points): 17 s on 4 vCPUs (AMD EPYC).", "Together these used 19 vCPU-minutes."]}}